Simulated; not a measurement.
{"formula": "C8H4F3NO3", "space_group": "Pnma", "property": "spin–orbit splittings at the band edges", "method": {"name": "r²SCAN with spin–orbit coupling", "program": "dft", "known_error": "In our tests on 11 semiconductors with no atom heavier than tellurium, r²SCAN's split-off energies were typically 5% under the measured ones (in Carrier and Wei, arXiv:cond-mat/0403409), while its gaps are usually too narrow, and its spin splittings have had only one test against measurement (Sakano et al., arXiv:1205.3005)."}, "notes": ["The bands, and so the gap, were made self-consistent with spin–orbit coupling, with no atom moved.", "The crystal has an inversion, which with time reversal keeps every level twofold, so no band's spins are split.", "The remaining notes are on the crystal's structure and ground state.", "In a crystal of molecules, the gap in r²SCAN+rVV10 was typically 35 to 45% narrower than by G₀W₀ in our tests."], "values": {"r²SCAN_gap_without_the_coupling_eV": 3.03, "r²SCAN_gap_with_the_coupling_eV": 3.03, "valence_top_at": "Γ", "conduction_bottom_at": "Γ", "valence_spin_splitting_meV": 0, "valence_spin_splitting_coefficient_α_eV_Å": 0, "conduction_spin_splitting_meV": 0, "conduction_spin_splitting_coefficient_α_eV_Å": 0}, "structure": {"cell": {"a": 11.693, "b": 6.349, "c": 10.602}, "sites": [["C", "4c", 0.0139, 0.25, 0.0971], ["C", "4c", 0.0435, 0.25, 0.9704], ["C", "4c", 0.3126, 0.25, 0.4579], ["C", "4c", 0.345, 0.25, 0.5832], ["C", "4c", 0.3626, 0.25, 0.2335], ["C", "4c", 0.3986, 0.25, 0.3665], ["C", "4c", 0.4564, 0.25, 0.1295], ["C", "4c", 0.459, 0.25, 0.6214], ["H", "4c", 0.0812, 0.25, 0.1668], ["H", "4c", 0.1327, 0.25, 0.9425], ["H", "4c", 0.2234, 0.25, 0.431], ["H", "4c", 0.4802, 0.25, 0.7207], ["O", "4c", 0.1554, 0.25, 0.6456], ["O", "4c", 0.2637, 0.25, 0.1996], ["O", "4c", 0.2857, 0.25, 0.7907], ["N", "4c", 0.2556, 0.25, 0.6802], ["F", "4c", 0.4089, 0.25, 0.0163], ["F", "8d", 0.0241, 0.0794, 0.3605]], "relaxed_in": "r²SCAN+rVV10", "starting_structure": "a measured one from the Crystallography Open Database"}, "ground_state": {"method": "r²SCAN+rVV10", "program": "dft", "energy_above_hull_meV_per_atom": 431, "magnetic_order": "none"}, "notes_on_the_results": {"notes": ["Without the coupling, neither edge is a threefold level that lies clear of the other bands, so no split-off energy is given.", "The remaining notes are on the crystal's structure and ground state.", "Its volume ends 8% smaller than in the measured structure from which it began. The calculation leaves out thermal and zero-point expansion."]}, "run_times": {"this_property": ["r²SCAN single point, 2 runs (76 atoms): 8 s (54 k-points) and 9 s (12 k-points) on 16 vCPUs.", "r²SCAN single point with band energies, 2 runs (76 atoms, 12 k-points): 11 s (bands at 4 k-points) and 43 s (bands at 47 k-points) on 16 vCPUs (Intel Xeon).", "r²SCAN+SOC single point with band energies (76 atoms, 12 k-points, with a search for the band edges over many further k-points): 44 s on 16 vCPUs (Intel Xeon).", "Together these used 31 vCPU-minutes."]}}